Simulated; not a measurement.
{"formula": "TiPd8Sb2", "space_group": "Immm", "property": "Mössbauer parameters", "of": {"nucleus": "121Sb"}, "method": {"name": "r²SCAN", "program": "dft", "known_error": "In our tests its isomer shifts missed 16 measured ones by 0.5 mm/s on average, and its quadrupole couplings missed 83 measured ones of various elements, three of them Sb's, by 10% in the median."}, "notes": ["The parameters are for atoms at rest. Velocities are for the γ ray of 37.13 keV. The coupling is eQVzz, for the ground level's tabulated quadrupole moment Q of −543 mb (Stone, IAEA, INDC(NDS)-0833, 2021).", "The isomer shift is against InSb, from the density at the nucleus by a straight line that is fitted to the measured shifts of 16 sites. In our tests that line put InSb itself at +0.47 mm/s, and not at zero. How well it ranks similar crystals hasn't been tested.", "Spin–orbit coupling is left out, which can move the gradients at and beside Sb. In our tests it moved some heavy elements' by next to nothing, and Bi's in Bi₂Se₃ by over half."], "caution": "Some of these results are doubtful; see the notes after them.", "values": {"sites": {"Sb": {"isomer_shift_mm_per_s": 1.62, "quadrupole_coupling_mm_per_s": 1.03, "Vzz_1e21_V_per_m2": -2.36, "asymmetry": 0.26, "Vzz_axis": "along b"}}}, "structure": {"cell": {"a": 3.989, "b": 7.489, "c": 12.148}, "sites": [["Ti", "2a", 0, 0, 0], ["Pd", "4h", 0, 0.222, 0.5], ["Pd", "4j", 0.5, 0, 0.1451], ["Pd", "8l", 0, 0.2594, 0.1633], ["Sb", "4i", 0, 0, 0.3268]], "relaxed_in": "r²SCAN", "starting_structure": "a calculated one from the Alexandria database"}, "ground_state": {"method": "r²SCAN", "program": "dft", "energy_above_hull_meV_per_atom": 30, "magnetic_order": "none"}, "notes_on_the_results": {"notes": ["At Sb, a coarser mesh of k-points changes the quadrupole coupling by 0.07 mm/s.", "By Löwdin's projections, Sb's valence shell holds 1.56 s and 3.37 p electrons, of which the p orbital along the axis of Vzz holds 1.13 electrons, and the two across it 1.12 each on average. These counts move charge from anions to cations, so they compare only between sites with like neighbours, and to about 0.03 electron. In our tests an imbalance of under 0.2 electron followed the gradient poorly. In a few test crystals an s electron was worth about −19 mm/s of shift, and a p electron +1."]}, "run_times": {"this_property": ["r²SCAN single point with electric field gradients (11 atoms, 1,080 k-points): 16 s on 16 vCPUs (AMD EPYC).", "r²SCAN single point with electric field gradients (11 atoms, 540 k-points): 32 s on 4 vCPUs (AMD EPYC).", "r²SCAN single point (11 atoms, 540 k-points): 42 s on 4 vCPUs (AMD EPYC).", "Together these used 9.2 vCPU-minutes."]}}